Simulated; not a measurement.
{"formula": "Fr2ZnPb", "space_group": "Cmcm", "property": "electric field gradients and quadrupole couplings", "method": {"name": "r²SCAN", "program": "dft", "known_error": "In our tests on 74 crystals, 83 quadrupole couplings of various elements lay typically 10% from the measured ones, and within 25% four times in five, though small ones can be far off."}, "notes": ["The gradients are for atoms at rest. Vzz is the tensor's principal value of largest size. A coupling is the size of eQVzz/h, for the isotope's tabulated quadrupole moment Q (Stone, IAEA, INDC(NDS)-0833, 2021).", "Spin–orbit coupling is left out, which can move the gradients at and beside Pb. In our tests it moved some heavy elements' by next to nothing, and Bi's in Bi₂Se₃ by over half.", "We haven't compared a gradient at Fr and Pb with measurement, so the known error doesn't cover it.", "The remaining notes are on the crystal's structure and ground state.", "Nearly all the compounds of Fr from which the hull is built are copies of like elements' compounds, so a missing competing phase is likelier than usual.", "The ground state's two gaps alone don't show whether spin–orbit coupling has inverted the bands.", "Without spin–orbit coupling, the gap in r²SCAN of a compound of Pb, Bi or Po can be far wider than the real one, as it is in PbTe and Bi₂Te₃."], "values": {"sites": {"Fr": {"Vzz_1e21_V_per_m2": -7.72, "asymmetry": 0.05}, "Zn": {"Vzz_1e21_V_per_m2": -11.7, "asymmetry": 0.39, "Vzz_axis": "towards a neighbouring Pb", "isotope": "67Zn", "quadrupole_coupling_size_MHz": 34.4, "highest_NQR_line_MHz": 10.0}, "Pb": {"Vzz_1e21_V_per_m2": 6.65, "asymmetry": 0.42}}}, "structure": {"cell": {"a": 12.419, "b": 8.379, "c": 7.283}, "sites": [["Fr", "8g", 0.1658, 0.3352, 0.25], ["Zn", "4a", 0, 0, 0], ["Pb", "4c", 0, 0.7692, 0.25]], "relaxed_in": "r²SCAN", "starting_structure": "a guess, made by putting other elements into another crystal's structure, with its cell estimated from like compounds, by learned potentials and a fit to DFT's volumes"}, "ground_state": {"method": "r²SCAN", "program": "dft", "energy_above_hull_meV_per_atom": 2, "magnetic_order": "none"}, "run_times": {"this_property": ["r²SCAN single point with electric field gradients (8 atoms, 5×5×5 k-mesh): 18 s on 4 vCPUs (Intel Xeon)."]}}